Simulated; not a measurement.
{"formula": "YBiSe3", "space_group": "P2_1/m", "property": "point defect", "of": {"defect": "Zr on Y's site"}, "method": {"name": "r²SCAN+rVV10 supercell at one k-point, searched from several starting structures in PBEsol, corrected for its size, and set against HSE06's band edges", "program": "VASP 6.6.1, with our DFT code for the band edges and the permittivity, and pydefect 0.10.1 for the correction"}, "notes": ["Charges from +1 to −1 were calculated, in a supercell of 50 atoms whose images lie 10.9 Å apart. There, at one mean-value k-point, away from Γ, VASP relaxed ten defect structures with PBEsol, and then, with r²SCAN+rVV10, the best at each charge that the defect held. A relaxation stops, often at its first step in the second functional, once it is predicted to gain under 4 meV more in the first or 8 meV in the second, and that gain is counted. One that runs out of steps may have up to 50 meV left. The size correction (after Kumagai and Oba) uses a static permittivity of 12 to 38 by axis.", "Only the nearest neighbours are listed, so longer bonds may be left out.", "The remaining notes are on the crystal's structure and ground state.", "Without spin–orbit coupling, the gap in r²SCAN+rVV10 of a compound of Pb, Bi or Po can be far wider than the real one, as it is in PbTe and Bi₂Te₃.", "With spin–orbit coupling a gap in r²SCAN+rVV10 is usually too narrow, so it needn't be nearer the real one than the gap without."], "caution": "Some of these results are doubtful; see the notes after them.", "values": {"host_band_gap_eV": 1.92, "stable_charges": [1, 0], "transition_levels": [{"charges": "+1/0", "above_valence_band_eV": 1.76, "below_conduction_band_eV": 0.16}], "formation_energy_with_fermi_level_at_valence_band_top_eV": {"+1": -0.83, "0": 0.94}, "formation_energy_with_fermi_level_in_mid_gap_eV": 0.13, "growth_for_these_energies": {"favours_the_defect": "most", "chemical_potentials_from_elements_at_0_K_eV": {"Zr": -3.25, "Y": -4.38}, "in_equilibrium_with": ["the phases into which the crystal would decompose, in its place", "elemental Bi", "solid Bi₂Se₃ from the Materials Project", "solid Y₂Se₃ from the Materials Project", "solid ZrSe₂ from the Materials Project"]}, "unpaired_electrons": {"+1": 0, "0": 1}}, "structure": {"cell": {"a": 7.117, "b": 4.118, "c": 10.389, "beta": 100.81}, "sites": [["Y", "2e", 0.235, 0.25, 0.4784], ["Bi", "2e", 0.3505, 0.25, 0.8555], ["Se", "2e", 0.5559, 0.25, 0.3531], ["Se", "2e", 0.748, 0.25, -0.0154], ["Se", "2e", 0.9761, 0.25, 0.6638]], "relaxed_in": "r²SCAN+rVV10", "starting_structure": "a calculated one from the Alexandria database"}, "ground_state": {"method": "r²SCAN+rVV10", "program": "our DFT code", "energy_above_hull_meV_per_atom": 36, "magnetic_order": "none"}, "notes_on_the_results": {"notes": ["Aligned by the mean electrostatic potential, HSE06's valence-band top lies 0.17 eV below r²SCAN+rVV10's, and its conduction-band bottom 0.11 eV above r²SCAN+rVV10's, whose gap is 1.64 eV with the supercell's settings. These values leave out spin–orbit coupling, which narrows the ground state's gap by 0.78 eV. Unless it is said below, a deep level stays put while those edges move, so its depth changes by that edge's shift.", "At a charge of 0 the electron has a wide orbital made of the band's own states, so that electron's energy is counted from the conduction-band bottom, and moves with it from r²SCAN to HSE06.", "At a charge of +1, it has 6 Se at 2.65 to 2.81 Å, where Y had 6 Se at 2.80 to 2.92 Å. At a charge of 0, with one unpaired electron and 50% of the atoms' spin on one Zr, it has 6 Se at 2.67 to 2.87 Å, where Y had 6 Se at 2.80 to 2.92 Å.", "These energies put the crystal 36 meV per atom above its competing phases of other formulas, so it is taken as level with them, which narrows the chemical potentials' range or fixes them.", "The following capture's numbers are only for information, and aren't settled, since a carrier has a wide orbital, which so small a cell confines. At a charge of 0 the defect can capture a hole from the valence-band top, which frees 1.76 eV. The atoms then move, by 2.0 amu^½ Å in mass-weighted distance, and give 0.23 eV to phonons, so the emission peaks at 1.53 eV. Of that relaxation, 0.12 eV is the correction for the cell's size, mostly for the ions' polarisation beyond it. The motion and its forces are only those within the cell. By the forces that set off that motion, the phonons' mean energy is 20 meV, and so the Huang–Rhys factor is 11. That makes the band 0.16 eV wide at half its height in the cold, and 0.26 eV at 300 K. The two states' parabolas cross 2.6 eV up, which is the classical barrier to capture without light. Any error in HSE06's gap passes into these energies.", "Where Zr has a partly filled d or f shell, its levels are less sure, since r²SCAN misplaces such a shell. At a charge of −1 the extra electrons spread widely from each of the search's usual starting structures that settled in PBEsol, whose conduction band lies too low. So four distorted starting structures were relaxed again at a k-point where that band lies 0.23 eV higher. The lowest structure that kept those electrons localised gave no such state back at the usual k-point, with its atoms held. A DX centre isn't ruled out.", "With the Fermi level at the valence-band top, the formation energy is 2.92 eV at a charge of −1. By these runs that charge is never stable, and in a larger cell the defect may not keep it.", "With the Fermi level less than 0.83 eV above the valence-band top its energy is below zero, so it would form until it had pushed the Fermi level back."], "on_the_method": {"known_error": "Twenty donors' levels were 0.15 eV from measured ones on average, but the seven deeper than 0.1 eV were 0.4 off and the worst 1.4; formation energies were 0.5 eV off for Schottky and Frenkel pairs, nearly all in halides, and a like calculation of neutral oxygen vacancies was 0.8 eV off."}}, "run_times": {"this_property": ["Our DFT code, r²SCAN single point, 2 runs (10 atoms): 10 s (36 k-points) and 18 s (144 k-points) on 4 vCPUs (AMD EPYC).", "Our DFT code, r²SCAN single point with band energies (10 atoms, 36 k-points, bands at 89 k-points): 8 s on 16 vCPUs (AMD EPYC).", "Our DFT code, r²SCAN single point with band energies, 2 runs (10 atoms, 36 k-points): 14 s (bands at 19 k-points) and 16 s (bands at 41 k-points) on 4 vCPUs (AMD EPYC).", "Our DFT code, HSE06 single point with band energies (10 atoms, 36 k-points, bands at 5 k-points): 2.4 min on 16 vCPUs (AMD EPYC).", "Our DFT code, r²SCAN single point with band energies (10 atoms, 72 k-points, bands at 4 k-points): 16 s on 4 vCPUs (AMD EPYC).", "Our DFT code, r²SCAN DFPT Γ-point phonons, permittivity and Born charges with their ground state (10 atoms, 48 k-points, further k-points of its own for the field's response): 1.7 min on 16 vCPUs (AMD EPYC).", "pydefect, finite-size charge corrections, 14 runs: 2 to 4 s each on 4 vCPUs (AMD EPYC), summing to 43 s.", "Its runs, timed or not, include those on the perfect crystal, and any on an element, but not those behind its hull of competing phases."]}}